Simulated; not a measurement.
{"formula": "KCu2NbSe4", "space_group": "Ama2", "property": "self-trapping of a carrier as a small polaron", "of": {"carrier": "hole"}, "method": {"name": "r²SCAN+rVV10 supercell at one k-point, searched from several distortions in PBEsol, with the carrier's self-interaction avoided by taking its energy from an orbital of the distorted, neutral cell and its forces from a run with a twentieth of it", "program": "VASP 6.6.1, with our DFT code for the permittivities", "known_error": "In 34 cases in oxides and halides, of which only three were free holes, it agreed with measurement on whether a carrier traps itself."}, "notes": ["A starting distortion around a single atom was calculated for Cu and Se, and for no other element. A lower state may have been missed, since the starting structures covered two of the three sites of Se.", "Only a few of the crystal's bonds and sites were distorted, so a trap elsewhere isn't ruled out.", "The remaining notes are on the crystal's structure and ground state.", "r²SCAN+rVV10 puts Cu's and Ag's filled d levels too high, so such a compound's gap is typically 0.6 to 1.1 eV too narrow, and can close."], "structure": {"cell": {"a": 7.62, "b": 18.814, "c": 5.639}, "sites": [["K", "4b", 0.25, 0.1822, 0], ["Cu", "4a", 0, 0, 0.2634], ["Cu", "4b", 0.25, 0.3929, 0.2453], ["Nb", "4b", 0.25, 0.3895, 0.7454], ["Se", "4b", 0.25, 0.2868, 0.4904], ["Se", "4b", 0.25, 0.4972, 0.4972], ["Se", "8c", 0.0089, 0.1076, 0.4964]], "relaxed_in": "r²SCAN+rVV10", "starting_structure": "a measured one from the Crystallography Open Database"}, "values": {"trapping_energy_eV": 0.0}, "ground_state": {"method": "r²SCAN+rVV10", "program": "our DFT code", "energy_above_hull_meV_per_atom": 0, "magnetic_order": "none"}, "notes_on_the_results": {"notes": ["The supercell has 48 atoms, and its images lie 9.5 Å apart. In that cell, at one mean-value k-point, away from Γ, VASP relaxed seven starting distortions with PBEsol, in which none bound the hole, and then the likeliest of them with r²SCAN+rVV10. In r²SCAN+rVV10, at that k-point, the undistorted cell's highest filled orbital is 51% on Cu, 44% on Se and 6% on Nb, counting only what lies within spheres about the atoms.", "No self-trapped hole was found. From the likeliest starting structure it spread too far to count as localised in both functionals, even when the forces that it exerts on the atoms were artificially increased. So the trapping energy is given as 0. A large polaron, wider than the cell, isn't ruled out."]}, "run_times": {"this_property": ["Our DFT code, r²SCAN single point, 2 runs (16 atoms): 21 s (24 k-points) and 43 s (120 k-points) on 4 vCPUs (AMD EPYC).", "Our DFT code, r²SCAN single point with band energies (16 atoms, 24 k-points, bands at 50 k-points): 20 s on 16 vCPUs (AMD EPYC).", "Our DFT code, r²SCAN single point with band energies (16 atoms, 24 k-points, bands at 18 k-points): 38 s on 4 vCPUs (AMD EPYC).", "Our DFT code, r²SCAN DFPT Γ-point phonons, permittivity and Born charges with their ground state (16 atoms, 48 k-points, further k-points of its own for the field's response): 1.9 min on 16 vCPUs (AMD EPYC).", "Our DFT code, r²SCAN DFPT Γ-point phonons with their ground state (16 atoms, 162 k-points): 2.4 min on 16 vCPUs (AMD EPYC)."]}}